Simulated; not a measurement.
{"formula": "ScN", "space_group": "Fm-3m", "property": "point defect", "of": {"defect": "Hf on Sc's site"}, "method": {"name": "r²SCAN supercell at one k-point, searched from several starting structures in PBEsol, relaxed in VASP, given its energies by single points in our DFT code, corrected for its size, and set against HSE06's band edges, with VASP's changes of energy in a larger supercell of 128 atoms", "program": "VASP 6.6.1 for the supercells' structures, with our DFT code for their energies, our DFT code for the band edges and the permittivity, and pydefect 0.10.1 for the correction", "known_error": "Twenty donors' levels were 0.15 eV from measured ones on average, but the seven deeper than 0.1 eV were 0.4 off and the worst 1.4; formation energies were 0.5 eV off for Schottky and Frenkel pairs, nearly all in halides, and a like calculation of neutral oxygen vacancies was 0.8 eV off; those tests had no larger supercell. All those tests but the oxygen vacancies' had VASP's energies for the supercells, and not our DFT code's. The cells weren't relaxed again in our DFT code, which would usually change the energies only slightly."}, "notes": ["Charges from +1 to −1 were calculated, in a supercell of 54 atoms whose images lie 9.5 Å apart. There, at one mean-value k-point, away from Γ, VASP relaxed seven defect structures with PBEsol, and then, with r²SCAN, the best at each charge that the defect held. A relaxation stops, often at its first step in the second functional, once it is predicted to gain under 4 meV more in the first or 8 meV in the second, and that gain is counted. One that runs out of steps may have up to 50 meV left. The size correction (after Kumagai and Oba) uses a static permittivity of 50.", "N₂ is taken as no richer than at 1000 K and 1 bar, and all else is at 0 K.", "Only the nearest neighbours are listed, so longer bonds may be left out."], "caution": "Some of these results are doubtful; see the notes after them.", "values": {"host_band_gap_eV": 0.92, "stable_charges": [1, 0], "further_charges_may_be_stable": true, "transition_levels": [{"charges": "+1/0", "above_valence_band_eV": 0.92, "below_conduction_band_eV": 0.0, "kind": "shallow donor"}], "formation_energy_with_fermi_level_at_valence_band_top_eV": {"+1": -1.31, "0": -0.39}, "formation_energy_with_fermi_level_in_mid_gap_eV": -0.85, "growth_for_these_energies": {"favours_the_defect": "most", "chemical_potentials_from_elements_at_0_K_eV": {"Hf": -0.42, "Sc": -0.22}, "in_equilibrium_with": ["solid Sc₅HfN₆ from Alexandria"]}}, "structure": {"cell": {"a": 4.498}, "sites": [["Sc", "4a", 0, 0, 0], ["N", "4b", 0.5, 0.5, 0.5]], "relaxed_in": "r²SCAN", "starting_structure": "a measured one from the Crystallography Open Database"}, "ground_state": {"method": "r²SCAN", "program": "our DFT code", "energy_above_hull_meV_per_atom": 0, "magnetic_order": "none"}, "notes_on_the_results": {"notes": ["Its formation energy is below zero at every Fermi level, so either the crystal takes up this defect in bulk, or a competing phase that would limit it isn't listed.", "Aligned by the mean electrostatic potential, HSE06's valence-band top lies 0.38 eV below r²SCAN's, and its conduction-band bottom 0.22 eV above r²SCAN's, whose gap is 0.32 eV with the supercell's settings. Unless it is said below, a deep level stays put while those edges move, so its depth changes by that edge's shift.", "The formation energies and levels are from single points in our DFT code with r²SCAN, at the same k-point, on the structures that VASP relaxed: the perfect cell's and the defect's at a charge of +1. The elements' energies are our DFT code's too, as the chemical potentials are. The structures, the spins, the orbitals that decide which states count, the band masses and the changes in the larger supercell are VASP's. So are r²SCAN's own gap and band edges above.", "With r²SCAN, VASP also relaxed the states that are stable or nearly so in a larger supercell, of 128 atoms whose images lie 12.7 Å apart, and corrected them likewise. That changed their energies by −0.03 eV at +1. The results include those changes, while the structures and any other state's energy are the first cell's. Counting from the valence-band top, the first cell alone gave (+1/0) shallow, under 0.01 eV from the conduction-band bottom by a hydrogen-like model.", "The level (+1/0) is shallow: no deeper state of its electron was found by a search that began in PBEsol, and a hydrogen-like model with a calculated band mass of 0.25 free-electron masses binds it by under 0.01 eV.", "At a charge of +1, it has 6 N at 2.21 Å, where Sc had 6 N at 2.25 Å.", "Where Hf has a partly filled d or f shell, its levels are less sure, since r²SCAN misplaces such a shell. At a charge of −1 the extra electrons spread widely from each of the search's usual starting structures that settled in PBEsol, whose conduction band lies too low. So three distorted starting structures were relaxed again at a k-point where that band lies 0.48 eV higher. None gave a settled structure with those electrons localised in the gap. A DX centre isn't ruled out.", "The remaining notes are on the crystal's structure and ground state.", "In r²SCAN, a gap as narrow as this crystal's is often half the real one, or less."]}, "run_times": {"this_property": ["Our DFT code, r²SCAN single point, 3 runs: from 4 s (2 atoms, 7×7×7 k-mesh) to 12 s (54 atoms, 1 k-point, charged cell) on 4 vCPUs, summing to 21 s.", "Our DFT code, HSE06 single point with band energies (2 atoms, 9×9×9 k-mesh, bands at 1 k-point): 7 s on 16 vCPUs (AMD EPYC).", "Our DFT code, r²SCAN single point with band energies (2 atoms, 9×9×9 k-mesh, bands at 4 k-points): 3 s on 4 vCPUs (AMD EPYC).", "Our DFT code, r²SCAN DFPT Γ-point phonons, permittivity and Born charges with their ground state (2 atoms, 10×10×10 k-mesh, 14×14×14 k-mesh for the density and further k-points of its own for the field's response): 13 s on 4 vCPUs (AMD EPYC).", "pydefect, finite-size charge corrections, 7 runs: 2 to 3 s each on 4 vCPUs (AMD EPYC), summing to 16 s.", "Its runs, timed or not, include those on the perfect crystal, and any on an element, but not those behind its hull of competing phases."]}}